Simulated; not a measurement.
{"material": "Ir(001) on LaInO₃(010) (orthorhombic perovskite structure)", "family": "metal films on oxides and halides", "design": {"metal": "Ir(001)", "substrate": "LaInO3(010)"}, "interface": "Ir(001) on LaInO₃(010) (orthorhombic perovskite structure)", "metal_structure": "fcc", "model": "A clean film on a clean face, at 0 K. It is strained to a common cell with at least six of its atoms to a layer, and never to a smaller one or a multiple of that, even where the two lattices match, so it usually meets the face at many different sites. The work of adhesion is the work to part them, or twice the metal's surface energy if that is less. The contact angle follows from it by the Young–Dupré equation.", "method": "r²SCAN+rVV10 with PAW at 450 eV, in the DFT code. The learned potential PET-MAD searched for the face's reconstruction and the film's placing, and DFT relaxed the lowest that it found, with the ceramic's lower half held and the film's outer layers rigid. There is no dipole correction. The ceramic's surface energy is that of the lowest reconstruction that PET-MAD found in short searches of the face's smallest cell and of larger ones, by r²SCAN+rVV10, with its own PAW datasets and a smooth cutoff centred on 540 eV. It was relaxed on the slab's top, and the underside's share was taken off, so that the value is for a slab with it on both faces. A longer search might lower it. Each material's crystal, the ceramic's surface energy, the metal's and an insulator's band edges were calculated once beforehand, and aren't among this design's timed runs. The crystals and edges are from the DFT code, and a surface energy whose method isn't given above is from the DFT code.", "check_against_measurements": {"summary": "The work of adhesion was compared with published wetting, mostly read at second hand (Harding 1970, Ogino 1973, Li 1992, Gladkikh 2015, and others). Nearly all is of liquid drops, whose works were divided by 0.78, the median ratio of the liquids' measured tensions to the calculated surface energies. On 46 pairs, changes were 0.73 J/m² off, against 0.84 for predicting none, but changes of substrate alone were no better than predicting none, and Fe, Co and Ni on silica came out about 1 J/m² too low. So the least change is supported only for a change of metal. A single contact angle, fitted to all pairs, does better, at 0.60. Pairs that reacted in the laboratory were left out, though some are allowed here, such as Ti on MgO. The angle was not scored, and the height and the barrier are unchecked. Three pairs that were found later, on Y₂O₃ and BaTiO₃, were missed by 0.4 to 0.6 J/m², and leave those figures nearly as they are. Only 16 of the listed crystals were compared, so the rest are unchecked, as are films of Sb, Bi and compounds.", "properties": {"work of adhesion": {"bar": "missed, with an error in a change of 0.73 J/m² where at most 0.45 was allowed, and 73% of signs right where 80% were needed", "least_change_taken_as_resolved": "0.8 J/m²"}}, "failed": {"a work of adhesion's change between two substrates": "an error in a change of 0.68 J/m², against a bar of 0.45 and 0.60 for predicting no change"}}, "warnings": ["This face is polar, so half of its outermost plane was moved to the slab's other side. A real one may be compensated otherwise."], "caution": "Some of these results are doubtful; see the notes after them.", "work_of_adhesion_J_per_m2": null, "work_to_part_J_per_m2": null, "work_to_part_before_sides_relax_J_per_m2": null, "work_to_part_by_PET_MAD_J_per_m2": null, "given_back_as_sides_relax_J_per_m2": null, "contact_angle_degrees": null, "metal_surface_energy_J_per_m2": 3.55, "ceramic_surface_energy_mean_of_both_faces_J_per_m2": 1.62, "first_layer_above_highest_ceramic_atom_angstrom": 1.87, "first_layer_to_nearest_ceramic_atom": {"Ir–In": {"least_angstrom": 2.6, "mean_angstrom": 3.11, "film_atoms": 9, "film_atoms_near_the_least": 6, "near_means_within_angstrom": 0.35}, "Ir–O": {"least_angstrom": 1.91, "mean_angstrom": 2.77, "film_atoms": 9, "film_atoms_near_the_least": 4, "near_means_within_angstrom": 0.35}, "Ir–La": {"least_angstrom": 3.74, "mean_angstrom": 4.11, "film_atoms": 9, "film_atoms_near_the_least": 5, "near_means_within_angstrom": 0.35}}, "in_the_top_angstrom_of_a_cell_of_the_bare_face": "1 In and 2 O, for the reconstruction under the film", "area_angstrom2": 67.9, "film_principal_strains": [0.0318, -0.0059], "angle_as_laid_between_film_shortest_in_plane_bond_and_face_shortest_repeat_degrees": 46.1, "k_mesh": [3, 3, 1], "electron_barrier_with_HSE06_edges_eV": 1.73, "ceramic_HSE06_gap_on_its_mesh_eV": 4.39, "barrier_range_over_the_middle_atoms_eV": 0.76, "barrier_definition": "The bulk's HSE06 conduction edge, lined up on the electrostatic potential at the slab's middle atoms, less the slab's r²SCAN+rVV10 Fermi level. The range is the span of those atoms' line-ups. That span is between single sites of a thin, relaxed slab, and isn't the mean's error. In 173 test designs the innermost atoms alone moved the mean by at most about 0.25 eV.", "bulk_HSE06_and_r2SCAN_edges_seconds_on_16_CPUs": 162, "crystals": ["LaInO₃ is indexed in Pnma, with a = 5.934 Å, b = 8.219 Å, c = 5.718 Å, as DFT relaxed it. It started from the Crystallography Open Database's entry 2013696, which PET-MAD relaxed first."], "structure_relaxed_by_PET_MAD": {"cell_angstrom": [[5.718, 5.934, 0.0], [-5.718, 5.934, 0.0], [0.0, 0.0, 26.905]], "elements": ["In", "In", "O", "O", "O", "O", "La", "La", "La", "La", "O", "O", "O", "O", "O", "O", "O", "O", "In", "In", "In", "In", "O", "O", "O", "O", "La", "La", "La", "La", "O", "O", "O", "O", "O", "O", "O", "O", "In", "In", "Ir", "Ir", "Ir", "Ir", "Ir", "Ir", "Ir", "Ir", "Ir", "Ir", "Ir", "Ir", "Ir", "Ir", "Ir", "Ir", "Ir", "Ir", "Ir", "Ir", "Ir", "Ir", "Ir", "Ir", "Ir", "Ir", "Ir", "Ir", "Ir", "Ir", "Ir", "Ir", "Ir", "Ir", "Ir", "Ir"], "positions_angstrom": [[3.535, 3.73, 5.789], [-2.183, 3.73, 5.789], [-2.597, 8.63, 7.614], [3.12, 8.63, 7.614], [2.039, 4.928, 6.156], [-3.679, 4.928, 6.156], [-2.805, 6.284, 7.884], [2.913, 6.284, 7.884], [0.484, 3.444, 7.538], [0.484, 9.379, 7.538], [-0.464, 8.86, 5.5], [-0.464, 2.926, 5.5], [5.035, 5.474, 7.747], [-0.682, 5.474, 7.747], [1.74, 4.758, 9.297], [-3.978, 4.758, 9.297], [1.119, 1.79, 9.297], [1.119, 7.725, 9.297], [2.799, 2.944, 9.951], [-2.872, 3.027, 9.774], [0.054, -0.066, 9.782], [-0.017, 5.946, 9.782], [-1.796, 7.088, 10.381], [4.029, 7.099, 10.127], [-1.236, 10.098, 10.59], [-1.158, 4.22, 10.404], [2.924, 5.702, 11.696], [-2.502, 5.52, 12.17], [0.07, 8.492, 12.029], [-0.363, 2.523, 11.764], [1.736, 3.553, 11.951], [2.413, 8.992, 11.81], [-4.859, 6.288, 11.775], [0.58, 6.139, 11.936], [0.282, 9.962, 13.748], [-1.185, 4.013, 13.56], [-1.558, 7.453, 13.641], [4.042, 6.345, 13.601], [6.167, 6.134, 13.809], [0.814, 4.724, 13.633], [0.349, 9.868, 15.702], [2.198, 7.954, 15.796], [-1.713, 11.982, 15.648], [-1.632, 7.876, 15.525], [0.377, 6.042, 15.843], [-3.495, 9.946, 15.775], [2.236, 11.898, 15.774], [4.122, 9.925, 15.613], [0.36, 13.931, 15.77], [0.286, 11.902, 17.554], [2.248, 9.947, 17.557], [4.146, 7.989, 17.578], [-1.556, 9.935, 17.526], [0.274, 8.011, 17.591], [2.266, 5.981, 17.631], [-3.434, 7.965, 17.565], [-1.578, 5.983, 17.581], [0.3, 4.01, 17.59], [0.322, 9.948, 19.488], [2.227, 7.97, 19.488], [-1.584, 11.926, 19.488], [-1.584, 7.97, 19.488], [0.322, 5.992, 19.488], [-3.49, 9.948, 19.488], [2.227, 11.926, 19.488], [4.133, 9.948, 19.488], [0.322, 13.904, 19.488], [0.322, 11.926, 21.406], [2.227, 9.948, 21.406], [4.133, 7.97, 21.406], [-1.584, 9.948, 21.406], [0.322, 7.97, 21.406], [2.227, 5.992, 21.406], [-3.49, 7.97, 21.406], [-1.584, 5.992, 21.406], [0.322, 4.014, 21.406]]}, "structure_relaxed_by_DFT": {"cell_angstrom": [[5.718, 5.934, 0.0], [-5.718, 5.934, 0.0], [0.0, 0.0, 26.905]], "elements": ["In", "In", "O", "O", "O", "O", "La", "La", "La", "La", "O", "O", "O", "O", "O", "O", "O", "O", "In", "In", "In", "In", "O", "O", "O", "O", "La", "La", "La", "La", "O", "O", "O", "O", "O", "O", "O", "O", "In", "In", "Ir", "Ir", "Ir", "Ir", "Ir", "Ir", "Ir", "Ir", "Ir", "Ir", "Ir", "Ir", "Ir", "Ir", "Ir", "Ir", "Ir", "Ir", "Ir", "Ir", "Ir", "Ir", "Ir", "Ir", "Ir", "Ir", "Ir", "Ir", "Ir", "Ir", "Ir", "Ir", "Ir", "Ir", "Ir", "Ir"], "positions_angstrom": [[3.535, 3.73, 5.789], [-2.183, 3.73, 5.789], [-2.597, 8.63, 7.614], [3.12, 8.63, 7.614], [2.039, 4.928, 6.156], [-3.679, 4.928, 6.156], [-2.805, 6.284, 7.884], [2.913, 6.284, 7.884], [0.484, 3.444, 7.538], [0.484, 9.379, 7.538], [-0.464, 8.86, 5.5], [-0.464, 2.926, 5.5], [5.035, 5.474, 7.747], [-0.682, 5.474, 7.747], [1.74, 4.758, 9.297], [-3.978, 4.758, 9.297], [1.119, 1.79, 9.297], [1.119, 7.725, 9.297], [2.794, 2.95, 9.957], [-2.868, 3.031, 9.77], [0.056, -0.063, 9.784], [-0.016, 5.944, 9.776], [-1.789, 7.102, 10.377], [4.031, 7.106, 10.114], [-1.237, 10.122, 10.573], [-1.165, 4.224, 10.391], [2.92, 5.728, 11.686], [-2.491, 5.538, 12.152], [0.084, 8.516, 11.989], [-0.355, 2.525, 11.759], [1.749, 3.56, 11.924], [2.397, 8.974, 11.8], [-4.83, 6.292, 11.772], [0.555, 6.133, 11.928], [0.197, 9.96, 13.708], [-1.178, 4.018, 13.503], [-1.577, 7.496, 13.61], [4.057, 6.379, 13.547], [6.167, 6.125, 13.803], [0.814, 4.725, 13.607], [0.337, 9.887, 15.659], [2.215, 7.97, 15.749], [-1.698, 11.994, 15.614], [-1.608, 7.864, 15.483], [0.363, 6.032, 15.809], [-3.485, 9.957, 15.731], [2.246, 11.89, 15.736], [4.128, 9.927, 15.588], [0.353, 13.941, 15.732], [0.295, 11.913, 17.492], [2.237, 9.948, 17.496], [4.154, 7.993, 17.512], [-1.564, 9.958, 17.482], [0.269, 8.018, 17.508], [2.268, 5.993, 17.559], [-3.433, 7.97, 17.492], [-1.582, 5.991, 17.521], [0.304, 4.018, 17.522], [0.325, 9.954, 19.423], [2.231, 7.976, 19.423], [-1.581, 11.932, 19.423], [-1.581, 7.976, 19.423], [0.325, 5.997, 19.423], [-3.487, 9.954, 19.423], [2.231, 11.932, 19.423], [4.137, 9.954, 19.423], [0.325, 13.91, 19.423], [0.325, 11.932, 21.34], [2.231, 9.954, 21.34], [4.137, 7.975, 21.34], [-1.581, 9.954, 21.34], [0.325, 7.975, 21.34], [2.231, 5.997, 21.34], [-3.487, 7.975, 21.34], [-1.581, 5.997, 21.34], [0.325, 4.019, 21.34]]}, "notes_on_the_results": {"warnings": ["The film wasn't laid on the reconstruction whose surface energy is given, but on a costlier one. On the lower one its height, its structure and any barrier could differ a good deal."], "why_null": "Values of work_of_adhesion_J_per_m2, work_to_part_J_per_m2, work_to_part_before_sides_relax_J_per_m2, work_to_part_by_PET_MAD_J_per_m2, given_back_as_sides_relax_J_per_m2 and contact_angle_degrees that aren't known to be sound are left out."}, "run_times": ["search of a film's placings with PET-MAD (76 atoms): 109 s on 16 vCPUs (AMD EPYC).", "r²SCAN+rVV10 relaxation of a slab, 5 runs (36 to 76 atoms): 59 to 317 s each on 16 vCPUs (AMD EPYC, Intel Xeon).", "r²SCAN+rVV10 levels of a slab (76 atoms): 58 s on 16 vCPUs (Intel Xeon)."]}